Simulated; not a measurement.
{"step": "CH2CO* → CH2* + CO*", "face": "Ru(10-15)", "about": "Part of a network of reactions for the thermal atomic layer deposition of Ru on itself. The slab was cut from the crystal at rev-vdW-DF2's lattice (a = 2.711, c = 4.276 Å), and is 7.2 Å thick, with its lowest 50% of atoms held. It has narrow (0001) terraces, between steps of both close-packed sorts. In rev-vdW-DF2's tests of this slab with Cl, CO and an adatom, a finer k-mesh than the energies' moved an energy of adsorption by up to 0.01 eV (0.6%), a wider cell (where the site was the same) by 0.01 eV (0.6%), and more held layers by 0.13 eV (7.0%), where the percentages are of those energies' mean size.", "method": "Plane-wave PAW DFT in our DFT code. rev-vdW-DF2 made the structures and vibrations, from starts that learned potentials proposed, and r²SCAN+rVV10, optB88-vdW and RPBE are single points on those structures. optB88-vdW is close kin to rev-vdW-DF2, so their agreement shows little, and RPBE has no dispersion, so it binds large fragments too weakly. A star marks what is adsorbed. Each fragment is alone in its cell on a clean face, where a film that grows is crowded and rough. Energies are electronic, with no zero-point energy unless they say so. The slab is Ru80, with its lowest 40 atoms held, in a cell of 1.35 nm² by 22.5 Å, with a dipole correction. Its k-mesh is 2×2 shifted for structures and 3×3 for energies, which are extrapolated from a Gaussian smearing of 0.2 eV. Each energy had a search for lower electronic states. rev-vdW-DF2's also tested for a magnet, and the other methods have spin only where it found one. Wavenumbers are with the slab held still, so by the reduced mass the stretch of a bond to one of its atoms is too low, by up to about half where that atom is much the lighter. Reactants and products are each at their lowest found, and apart, from runs that aren't among those timed here. Free molecules and solids were relaxed in rev-vdW-DF2 too, in cells and meshes of their own, and each method has one cutoff for them and the slab. Atoms count as bonded within 1.22 times the sum of their covalent radii plus 0.1 Å, and hollows of different stacking aren't told apart.", "search": "The learned potential PET-MAD began 18 scans and 40 guesses with the bonds half made, and refined the lowest, which it also tried at 24 other places. Another learned potential climbed from 32 copies of the lowest tops. DFT tried 2 of the lowest paths, and a lower one may exist. Moves between sites and conformers are taken to be faster than the step. One calculator jumped between all these structures, which is the likely cause of any warning on its trajectory's energy.", "known_errors": ["Against 15 barriers of small molecules on Ru, Rh, Ir and NiAl, derived from measurements (three are those of functionals that match molecular beams, one of them RPBE), the mean absolute error was 0.41 eV (46% of the mean size) in rev-vdW-DF2, 0.50 (55%) in r²SCAN+rVV10, 0.35 (39%) in optB88-vdW and 0.16 (18%) in RPBE. On average rev-vdW-DF2 put the 7 from the gas 0.56 eV (77%) too low, the 5 splittings on the surface 0.29 eV (31%) too low and the 3 recombinations 0.28 eV (22%) too high. In rev-vdW-DF2, 29 differences between them of over 0.2 eV (0.87 on average) were 58% off, and 86% had the right sign. So rev-vdW-DF2 missed our pass mark (0.2 eV and 25%, with differences under 50% off and 85% right in sign). RPBE met it. Trends between faces are barely tested. No measured case had a halogen, a precursor or a large ligand, or was on Mo or a silicide.", "A random 162 steps were searched again on PET-MAD alone, about three times as hard and from another seed. In rev-vdW-DF2 its top was over 0.1 eV lower (about 14% of a typical barrier) in 24, and that much higher in 11. Only 10 of the lower ones were converged saddles that lead to the products, and those were at most 0.5 eV lower.", "As a test of the program alone, VASP made r²SCAN+rVV10 single points on the same structures for 1099 steps of smaller fragments without spin. Its barriers differed from our DFT code's by a mean 0.004 eV (0.6% of their mean size), and by at most 0.03."], "outcome": "The top is a saddle that was converged on DFT's forces, with a negative curvature along its mode. DFT relaxations from its two sides gave the structures before and after it. Those could stop at 0.05 eV/Å, so either may be a shelf and no true minimum. The saddle's mode hardly changes the reacting C–C distance, so it's mainly another motion, such as a turn, a slide or an approach to the slab.", "top_above_the_reactants_eV": {"r²SCAN+rVV10": 0.84, "optB88-vdW": 0.67, "RPBE": 0.25}, "top_above_the_free_molecule_eV": {"r²SCAN+rVV10": -1.87, "optB88-vdW": -1.61, "RPBE": -1.02, "signs": "agree"}, "reaction_energy_eV": {"rev-vdW-DF2": -0.54, "r²SCAN+rVV10": -0.61, "optB88-vdW": -0.43, "RPBE": -0.53, "range": "0.18 eV, 34% of their mean size (0.18 eV without RPBE)", "signs": "agree"}, "rates": {"about": "By transition-state theory, at kT/h over the highest in free energy of the top and the two sides, with no tunnelling, diffusion or count of equivalent paths. Where two fragments meet, a constant is per site, and is to be multiplied by both coverages. The adsorbate's atoms vibrate harmonically on a rigid slab, with imaginary modes and those under 50 cm⁻¹ raised to that, which understates the entropy of what is loosely bound.", "°C": [200, 300, 400], "forward": {"rev-vdW-DF2_zero_point_change_to_the_top_eV": -0.04, "rev-vdW-DF2_prefactor_over_the_top_at_300_°C_per_s": "4.4e+13", "log10_rate_constant_per_s": {"rev-vdW-DF2": [6.3, 7.7, 8.6], "r²SCAN+rVV10": [5.1, 6.7, 7.8], "optB88-vdW": [6.8, 8.1, 9.0], "RPBE": [11.4, 11.8, 12.2], "range": [6.3, 5.1, 4.4], "range_without_RPBE": [1.7, 1.4, 1.2]}}, "backward": {"rev-vdW-DF2_zero_point_change_to_the_top_eV": 0.1, "rev-vdW-DF2_prefactor_over_the_top_at_300_°C_per_s": "2.1e+13", "log10_rate_constant_per_s": {"rev-vdW-DF2": [-1.2, 1.3, 3.1], "r²SCAN+rVV10": [-3.1, -0.3, 1.7], "optB88-vdW": [0.5, 2.8, 4.3], "RPBE": [3.9, 5.6, 6.7], "range": [7.0, 5.9, 5.0], "range_without_RPBE": [3.6, 3.1, 2.6]}}, "from_the_gas": {"about": "Of an ideal gas that is trapped at every collision, and then either leaves or takes this step, on 15 sites a nm².", "collisions_per_site_and_s_at_10_Pa": [12000.0, 11000.0, 10000.0], "log10_chance_per_collision": {"rev-vdW-DF2": [0.0, 0.0, 0.0], "r²SCAN+rVV10": [0.0, 0.0, 0.0], "optB88-vdW": [0.0, 0.0, 0.0], "RPBE": [0.0, 0.0, 0.0], "range": [0.0, 0.0, 0.0], "range_without_RPBE": [0.0, 0.0, 0.0]}}}, "in_rev-vdW-DF2": {"apart": {"CH2CO*": "C to 1 Ru; C to 2 Ru; O to 2 Ru", "CH2*": "C to 3 Ru; H to 1 Ru", "CO*": "C to 3 Ru; O to 2 Ru"}, "along_the_path": {"before": {"eV_against_the_top_on_the_structures_mesh": -0.22, "parting_C1–C4_Å": 1.42, "bonded": "C to 1 Ru; C to 2 Ru; O to 1 Ru"}, "top": {"eV_against_the_top_on_the_structures_mesh": 0.0, "parting_C1–C4_Å": 1.49, "bonded": "C to 1 Ru (×2)"}, "after": {"eV_against_the_top_on_the_structures_mesh": -1.04, "parting_C1–C4_Å": 2.83, "bonded": "C to 2 Ru (×2)"}}, "at_the_top": {"bonds_to_the_slab_Å": {"C1–Ru(s)": [2.17], "C4–Ru(s)": [1.92]}, "own_bonds_Å": {"C1–H2": 1.1, "C1–H3": 1.1, "C1–C4": 1.49, "C4–O5": 1.22}, "bader_charge_e": -0.42, "bader_charges_e": {"C1": -0.24, "H2": 0.06, "H3": 0.06, "C4": 0.78, "O5": -1.07}, "work_function_eV": {"clean": 4.87, "with_it": 4.99}, "d_band_centre_of_the_bonded_atoms_when_clean_eV": -1.36, "largest_move_of_a_slab_atom_Å": 0.06, "wavenumbers_cm-1": "101i 46 118 261 346 382 579 617 739 867 915 1336 1652 2942 3024", "structure_Å": "C1 0.00 0.00 1.95; H2 0.80 0.52 2.50; H3 -1.02 0.29 2.26; C4 0.22 -1.47 1.87; O5 0.29 -2.49 2.54; Ru(s) 0.30 -0.95 0.02"}}, "notes": ["No barrier was sought between the gas and its adsorbed state."], "run_times": ["a search for a fragment's poses with the learned potential PET-MAD (85 atoms): 430 s on 16 vCPUs (Intel Xeon).", "a search for a step's saddles with the learned potential PET-MAD (85 atoms): 872 s on 16 vCPUs (Intel Xeon).", "rev-vdW-DF2 search for a saddle and its ends in our DFT code, with the learned potential PET-MAD choosing the steps (85 atoms): 1,685 s on 16 vCPUs (Intel Xeon).", "rev-vdW-DF2 relaxation of a slab in our DFT code (80 atoms): 45 s on 16 vCPUs (AMD EPYC).", "rev-vdW-DF2 single point on a slab in our DFT code, with a search for lower electronic states, 3 runs (80 to 85 atoms): 29 to 512 s each on 16 vCPUs (AMD EPYC, Intel Xeon).", "r²SCAN+rVV10 single point on a slab in our DFT code, with a search for lower electronic states, 2 runs (80 to 85 atoms): 156 to 266 s each on 16 vCPUs (AMD EPYC).", "optB88-vdW single point on a slab in our DFT code, with a search for lower electronic states, 2 runs (80 to 85 atoms): 54 to 111 s each on 16 vCPUs (AMD EPYC, Intel Xeon).", "RPBE single point on a slab in our DFT code, with a search for lower electronic states, 2 runs (80 to 85 atoms): 37 to 72 s each on 16 vCPUs (AMD EPYC).", "searches for saddles and their ends with a learned potential, and not DFT (85 atoms): 26 s on one shared H100.", "rev-vdW-DF2 force constants of an adsorbate by finite differences in our DFT code (85 atoms): 998 s on 16 vCPUs (AMD EPYC)."]}